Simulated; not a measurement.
{"formula": "Ba2Au3InBi4", "space_group": "P-4m2", "property": "orbital make-up of the electronic states", "method": {"name": "r²SCAN+rVV10, with Löwdin's projections of the states", "program": "our DFT code", "known_error": "In our tests on 61 crystals, our DFT code and VASP agreed within 0.05 eV on a centre and 1 point on a share nine times in ten, but another choice of orbitals often changes a share by 10 to 60% of itself, and typically moves a centre by 0.1 eV, or by 0.3 for an early metal's d and 0.7 for a metal's p."}, "notes": ["Our DFT code projects the states on free atoms' orbitals, made orthogonal by Löwdin's method, and our own script averages over energy, so counts and shares are approximate.", "A shell's centre is the mean energy of the middle 80% of its filled states, over all its element's atoms, and its marks are the means around their 10% and 90% points. Its count includes its share of the bonds, so a formally empty shell has one too.", "Energies are from the Fermi level, and states are counted down to −12 eV, or −17 for Ba 5p, In 5s, In 5p, Bi 6s and Bi 6p. A shell may have gaps between its marks, so its centre is a mean and needn't be a level. Weight in a distant band can pull a mark far out, and the centre too.", "Densities of states are of both spins, and are converged to about 5%, except beside narrow peaks and in dips. Those at the Fermi level are averaged over about 0.1 eV, so beside a steep edge they take in its tail.", "The rest of the states lies in shells that aren't named, such as most elements' outer s, or in no orbital, as between the atoms. Most metals' empty p shells aren't projected on, so their neighbours' counts and shares take in part of that weight.", "The empty d shell of Ba is projected on for the shares, and not for the counts.", "The d shell of Ba is wide enough to take in part of the neighbours' states, so its weight at the Fermi level can be too high.", "These states are calculated without spin–orbit coupling, which would split Au 5d, Ba 5p, Bi 6p and In 5p."], "structure": {"cell": {"a": 5.129, "c": 11.314}, "sites": [["Ba", "2g", 0, 0.5, 0.2481], ["Au", "1a", 0, 0, 0], ["Au", "2g", 0, 0.5, 0.62], ["In", "1b", 0.5, 0.5, 0], ["Bi", "1c", 0.5, 0.5, 0.5], ["Bi", "1d", 0, 0, 0.5], ["Bi", "2g", 0, 0.5, 0.8663]], "relaxed_in": "r²SCAN+rVV10", "starting_structure": "a calculated one from the Alexandria database"}, "values": {"filled_shells": {"Ba 5p": {"electrons_per_atom": 6.0, "centre_eV": -14.46, "lower_mark_eV": -14.5, "upper_mark_eV": -14.2}, "Au 5d": {"electrons_per_atom": 9.7, "centre_eV": -4.72, "lower_mark_eV": -5.6, "upper_mark_eV": -3.4}, "In 5s": {"electrons_per_atom": 1.4, "centre_eV": -5.36, "lower_mark_eV": -9.4, "upper_mark_eV": -1.1}, "In 5p": {"electrons_per_atom": 2.0, "centre_eV": null, "lower_mark_eV": null, "upper_mark_eV": -0.8}, "Bi 6s": {"electrons_per_atom": 1.8, "centre_eV": -11.23, "lower_mark_eV": -12.3, "upper_mark_eV": -5.6}, "Bi 6p": {"electrons_per_atom": 3.8, "centre_eV": -3.1, "lower_mark_eV": -6.1, "upper_mark_eV": -0.7}}, "states_at_the_fermi_level_per_eV_per_atom": 0.29, "mean_states_per_eV_per_atom_in_ranges_from_the_fermi_level": {"−1.5 to 0 eV": 0.41, "−0.3 to 0 eV": 0.34, "0 to 0.3 eV": 0.27, "0 to 1.5 eV": 0.44}, "shares_at_the_fermi_level_percent": {"Bi 6p": 51, "Ba 5d": 15, "Au 5d": 9, "In 5p": 7, "In 5s": 5, "Bi 6s": 4, "the rest": 9}, "states_at_the_fermi_level_per_eV_per_atom_of_its_element": {"Ba 5d": 0.22, "Au 5d": 0.091, "In 5s": 0.15, "In 5p": 0.2, "Bi 6s": 0.027, "Bi 6p": 0.38}}, "ground_state": {"method": "r²SCAN+rVV10", "program": "our DFT code", "energy_above_hull_meV_per_atom": 83, "magnetic_order": "none"}, "notes_on_the_results": {"notes": ["Part of In 5p lies far down, among the s bands, which pull its lower mark down to −11.9 eV, and can pull its centre too, which comes out at −4.29 eV, so neither is given as a value.", "Within 1.5 eV of the Fermi level the density of states, per eV and atom and averaged over about 0.1 eV, is highest (0.68) at +1.20 eV. Within 1.5 eV of the Fermi level it is lowest (0.21) at +0.40 eV."]}, "run_times": {"this_property": ["Our DFT code, r²SCAN+rVV10 single point with density of states, 2 runs (10 atoms, 196 k-points, 1,014-point k-mesh for the density of states): 49 to 55 s each on 16 vCPUs (AMD EPYC).", "Of these, the runs added for the analysis of the shells (methods run: r²SCAN+rVV10) used 13 vCPU-minutes.", "Of these, the runs added for the analysis of the Fermi level (methods run: r²SCAN+rVV10) used 15 vCPU-minutes.", "A calculation may also rest on runs that weren't added for it."]}}